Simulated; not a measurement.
{"material": "amorphous Hf₆₈Ti₁₇Si₁₅ oxide", "family": "amorphous high-κ oxides", "design": {"base": "Hf", "second": "Ti", "second_percent": 17, "third": "Si", "third_percent": 15, "fourth": null, "fourth_percent": 0, "nitrogen": 0}, "nominal_atomic_percent": {"Hf": 22.67, "O": 66.67, "Si": 5.0, "Ti": 5.67}, "method": "One cell of this glass, which learned potentials quenched from the melt and DFT then relaxed. One cell's values scatter about the glass's. Springs kept the hot anions from pairing. So fast a quench leaves more disorder than a real glass has, and the composition may really crystallise or unmix. VASP then calculated the cells in r²SCAN+rVV10 at one k-point, without spin. A cell counts as relaxed if no force is over 0.15 eV/Å. A learned potential proposes how the ions follow a strain or a field, and directions in which it slides are pinned. That can leave one cell's modulus a fifth too high. The moduli are Voigt's averages, an upper bound. Neighbours are counted within 1.32 times the cation's usual distance to its three nearest anions, and their means are over the cations. The mean bond length averages each kind of bond's median. The formation energy is from the elements' crystals and molecules, whose runs had their own cutoff and k-meshes, with no correction. The electrons' responses are plain r²SCAN's. The spectrum is of independent electrons on a finer mesh, with the empty bands raised by HSE06's shift. Tauc's line is fitted where α is 30,000 to 200,000 per cm, and no gap is given where it ends well below the cells' lowest transitions. The index is at 633 nm, from ε∞ in a finite field, with that spectrum's dispersion.", "check_against_measurements": {"summary": "Against measurements on dense films and bulk glasses of oxides and oxynitrides, this method's mean error, and its root-mean-square error in a change, were: density 1% low and 5% (45 cases); Young's modulus 18% low and 21% (29 cases); index 1% high and 3% (34 cases); dielectric constant κ 3% low and 37% (76 cases); Tauc gap 13% low and 23% (31 cases, and 1 with no value). Over amorphous materials of all sorts, they were 1% high and 2% for 50 bond lengths, and 1% high and 13% for 53 coordination numbers. No formation energy or thermal conductivity was compared.", "properties": {"density": {"bar": "met", "least_change_taken_as_resolved": "12%"}, "Young's modulus": {"bar": "missed, with an error in a change of 21% (23% among films), against a bar of 11% and 64% for predicting no change", "least_change_taken_as_resolved": "26%"}, "refractive index": {"bar": "missed, with an error in a change of 4.1% among films, against a bar of 3.5% and 19% for predicting no change", "least_change_taken_as_resolved": "7%"}, "dielectric constant κ": {"bar": "missed, with an error in a change of 37% (45% among films), against a bar of 15% and 90% for predicting no change", "least_change_taken_as_resolved": "57%"}, "Tauc gap": {"bar": "missed, with an error in a change of 23%, against a bar of 9% and 39% for predicting no change", "least_change_taken_as_resolved": "26%"}, "mean bond length": {"bar": "missed, with an error in a change of 2.7% among films, against a bar of 2% and 22% for predicting no change", "least_change_taken_as_resolved": "4%"}, "mean coordination number": {"bar": "missed, with an error in a change of 13% (15% among films), against a bar of 10% and 69% for predicting no change", "least_change_taken_as_resolved": "17%"}}}, "atoms_in_the_cell": {"Hf": 23, "O": 66, "Si": 5, "Ti": 5}, "density_g_per_cm3": 7.392, "youngs_modulus_gpa": 130.338, "mean_coordination": 5.727, "mean_bond_length_angstrom": 2.032, "formation_energy_ev_per_atom": -3.521, "static_dielectric_constant": 16.076, "refractive_index": 2.023, "tauc_gap_ev": 4.668, "bulk_modulus_gpa": 107.085, "shear_modulus_gpa": 50.24, "electronic_dielectric_constant": 3.968, "hse06_gap_between_levels_at_gamma_ev": 4.475, "failures": [], "structure_from_the_learned_potential": {"cubic_cell_side_angstrom": 10.783, "positions_angstrom": {"Hf": [[4.435, 7.302, 2.887], [8.775, 1.545, 2.035], [6.07, 3.165, 10.748], [3.667, 3.895, 8.282], [2.162, 0.299, 7.325], [10.482, 4.343, 1.267], [5.706, 6.569, 10.443], [8.839, 6.855, 0.065], [5.152, 0.373, 2.268], [7.319, 2.312, 5.098], [2.065, 4.726, 4.852], [7.729, 9.407, 6.055], [3.592, 4.172, 1.624], [7.117, 4.698, 8.078], [3.197, 8.802, 0.087], [0.56, 8.37, 9.29], [3.463, 1.324, 10.229], [7.459, 8.889, 2.337], [0.457, 8.266, 6.111], [9.197, 4.958, 5.53], [0.23, 5.077, 8.225], [1.539, 2.032, 2.721], [2.106, 9.724, 3.69]], "O": [[0.896, 9.491, 7.762], [8.103, 0.799, 8.791], [2.845, 8.68, 2.11], [2.89, 10.425, 9.211], [1.947, 9.64, 5.679], [0.087, 7.084, 7.751], [5.574, 4.802, 1.193], [0.605, 8.269, 3.85], [4.185, 7.014, 0.864], [10.728, 0.656, 9.632], [2.802, 2.047, 8.357], [4.052, 8.257, 7.091], [4.618, 2.188, 1.309], [8.546, 5.238, 1.462], [0.418, 4.917, 6.068], [0.699, 0.486, 3.729], [7.22, 2.873, 1.659], [10.43, 5.556, 10.313], [3.553, 3.534, 10.389], [10.001, 0.134, 1.337], [5.478, 10.38, 7.957], [9.53, 8.44, 10.059], [7.524, 6.222, 9.461], [3.287, 3.723, 5.984], [1.7, 1.145, 0.8], [7.043, 7.642, 0.738], [1.148, 9.487, 0.225], [1.033, 2.957, 4.564], [9.622, 9.328, 6.112], [6.344, 6.367, 3.028], [2.21, 7.489, 9.802], [8.071, 4.081, 3.946], [5.136, 4.983, 7.182], [0.493, 1.124, 6.53], [0.16, 5.751, 2.762], [9.591, 2.677, 0.323], [2.195, 5.044, 8.338], [4.758, 6.443, 5.13], [5.693, 1.406, 4.062], [8.721, 1.195, 4.033], [7.221, 0.536, 6.206], [7.671, 3.311, 9.483], [3.76, 8.518, 4.432], [7.454, 8.848, 4.262], [3.29, 0.63, 3.257], [6.689, 8.21, 7.29], [3.202, 5.646, 3.08], [3.168, 3.163, 3.376], [6.67, 2.808, 7.045], [10.356, 2.749, 2.612], [7.233, 0.067, 1.87], [5.577, 3.798, 4.711], [7.177, 5.456, 5.983], [3.594, 1.047, 5.984], [9.027, 5.085, 7.521], [1.629, 3.802, 1.419], [5.466, 4.752, 9.457], [5.352, 1.801, 9.41], [4.315, 10.551, 0.526], [5.46, 9.102, 2.489], [9.226, 2.884, 5.827], [2.232, 6.758, 5.724], [9.3, 7.777, 2.168], [10.532, 3.159, 8.545], [9.637, 6.799, 4.764], [5.008, 8.189, 9.461]], "Si": [[3.648, 7.542, 5.724], [5.617, 5.144, 5.64], [5.336, 8.784, 7.967], [10.309, 7.154, 3.305], [0.441, 0.161, 0.295]], "Ti": [[10.51, 1.706, 5.073], [9.476, 2.061, 9.386], [7.136, 4.798, 2.524], [4.111, 2.192, 4.781], [6.584, 1.12, 8.008]]}}, "structure_relaxed_by_dft": {"cubic_cell_side_angstrom": 10.757, "positions_angstrom": {"Hf": [[4.39, 7.301, 2.907], [8.744, 1.542, 1.984], [6.028, 3.144, 10.679], [3.671, 3.877, 8.224], [2.112, 0.289, 7.34], [10.476, 4.358, 1.243], [5.703, 6.531, 10.46], [8.809, 6.878, 0.098], [5.152, 0.368, 2.275], [7.285, 2.342, 5.059], [2.053, 4.72, 4.824], [7.581, 9.389, 6.202], [3.596, 4.163, 1.621], [7.092, 4.721, 8.034], [3.203, 8.754, 0.095], [0.548, 8.295, 9.286], [3.466, 1.301, 10.202], [7.407, 8.829, 2.436], [0.382, 8.278, 6.108], [9.189, 4.953, 5.52], [0.238, 5.079, 8.195], [1.515, 2.038, 2.698], [2.09, 9.721, 3.7]], "O": [[0.87, 9.464, 7.785], [8.173, 0.778, 8.733], [2.817, 8.645, 2.128], [2.974, 10.37, 9.151], [1.895, 9.642, 5.688], [0.073, 7.065, 7.719], [5.575, 4.795, 1.172], [0.582, 8.296, 3.849], [4.169, 6.973, 0.895], [0.051, 0.71, 9.556], [2.783, 2.037, 8.348], [4.015, 8.238, 7.101], [4.615, 2.182, 1.319], [8.551, 5.24, 1.466], [0.421, 4.901, 6.067], [0.672, 0.501, 3.706], [7.201, 2.866, 1.61], [10.431, 5.61, 10.282], [3.633, 3.493, 10.346], [9.983, 0.154, 1.272], [5.76, 10.208, 7.793], [9.498, 8.465, 10.069], [7.519, 6.158, 9.505], [3.269, 3.7, 5.964], [1.72, 1.148, 0.798], [7.015, 7.654, 0.758], [1.183, 9.476, 0.184], [0.985, 2.972, 4.534], [9.482, 9.277, 6.206], [6.352, 6.397, 3.002], [2.216, 7.434, 9.793], [8.074, 4.098, 3.907], [5.106, 5.008, 7.131], [0.457, 1.123, 6.513], [0.179, 5.742, 2.783], [9.564, 2.713, 0.274], [2.209, 5.03, 8.335], [4.738, 6.46, 5.091], [5.669, 1.399, 4.058], [8.7, 1.259, 3.977], [7.287, 0.617, 6.173], [7.617, 3.254, 9.389], [3.717, 8.53, 4.449], [7.358, 8.877, 4.373], [3.282, 0.645, 3.277], [6.639, 7.923, 7.291], [3.183, 5.619, 3.086], [3.137, 3.159, 3.37], [6.598, 2.827, 7.004], [10.332, 2.76, 2.545], [7.22, 0.038, 1.907], [5.544, 3.814, 4.64], [7.165, 5.403, 5.935], [3.586, 1.014, 6.0], [9.002, 5.108, 7.508], [1.645, 3.805, 1.365], [5.445, 4.745, 9.401], [5.377, 1.676, 9.398], [4.284, 10.51, 0.558], [5.415, 9.08, 2.52], [9.179, 2.896, 5.827], [2.2, 6.739, 5.703], [9.257, 7.76, 2.205], [10.52, 3.162, 8.461], [9.642, 6.811, 4.792], [4.998, 8.16, 9.475]], "Si": [[3.608, 7.534, 5.727], [5.594, 5.147, 5.59], [5.351, 8.652, 7.958], [10.294, 7.148, 3.322], [0.471, 0.171, 0.257]], "Ti": [[10.45, 1.715, 5.062], [9.496, 2.062, 9.329], [7.128, 4.801, 2.505], [4.071, 2.147, 4.77], [6.651, 1.158, 7.976]]}}, "run_times": ["melt and quench on the learned potential PET-MAD-S 1.6 (with VASP's single points, to correct its pressure), 6 runs (99 to 102 atoms): 4,609 to 5,440 s each on 4 vCPUs (AMD EPYC, Intel Xeon).", "r²SCAN+rVV10 relaxation in VASP, 6 runs (99 to 102 atoms): 192 to 1,218 s each on 16 vCPUs (AMD EPYC, Intel Xeon).", "r²SCAN response to a field in VASP, 4 runs (99 to 102 atoms): 897 to 1,732 s each on 16 vCPUs (AMD EPYC, Intel Xeon).", "r²SCAN+rVV10 force constants in VASP, 4 runs (99 to 102 atoms): 402 to 1,192 s each on 16 vCPUs (AMD EPYC, Intel Xeon).", "r²SCAN+rVV10 elastic constants in VASP, 6 runs (99 to 102 atoms): 1,011 to 2,138 s each on 16 vCPUs (AMD EPYC, Intel Xeon).", "HSE06 levels in VASP, 4 runs (99 to 102 atoms): 97 to 236 s each on 16 vCPUs (AMD EPYC, Intel Xeon).", "r²SCAN optical spectrum in VASP, 4 runs (99 to 102 atoms): 357 to 959 s each on 16 vCPUs (AMD EPYC, Intel Xeon)."]}